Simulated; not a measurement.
{"fragment": "Al(CH3)3", "formula": "AlC3H9", "covered_by": "iPr-amd*, 1 in the cell, or 0.6 a nm²", "abbreviations": {"iPr-amd": "N,N'-diisopropylacetamidinate, C8H17N2"}, "face": "NiAl(110)", "about": "Part of a network of reactions for the thermal atomic layer deposition of NiAl on itself. The slab was cut from the crystal at rev-vdW-DF2's lattice (a = 2.881 Å), and is 6.2 Å thick, with its lowest 50% of atoms held and Al and Ni outermost. In rev-vdW-DF2 it had the lowest surface energy of 8 endings of 5 low-index faces that aren't polar, each in its smallest cell, at chemical potentials midway between those of the film's equilibria with its two neighbouring solids. In rev-vdW-DF2's tests of this slab with Cl, CO and an adatom, a finer k-mesh than the energies' moved an energy of adsorption by up to 0.02 eV (1.2%), a wider cell (where the site was the same) by 0.01 eV (1.1%), and more held layers by 0.04 eV (2.9%), where the percentages are of those energies' mean size.", "method": "Plane-wave PAW DFT in our DFT code. rev-vdW-DF2 made the structures and vibrations, from starts that learned potentials proposed, and r²SCAN+rVV10, optB88-vdW and RPBE are single points on those structures. optB88-vdW is close kin to rev-vdW-DF2, so their agreement shows little. RPBE has no dispersion, so it binds large fragments too weakly, to the slab and to each other. A star marks what is adsorbed. Energies are electronic, with no zero-point energy unless they say so. PET-MAD ran with D3 dispersion. The slab is Al56Ni56, with its lowest 56 atoms held, in a cell of 1.64 nm² by 27.5 Å, with a dipole correction. Its k-mesh is 2×2 shifted for structures and 3×3 for energies, which are extrapolated from a Gaussian smearing of 0.2 eV. Each energy had a search for lower electronic states. rev-vdW-DF2's also tested for a magnet, and the other methods have spin only where it found one. In a bond or a structure the slab's atoms are marked (s) and the layer's (l), and z is from the slab's highest atom under the layer alone. Atoms count as bonded within 1.22 times the sum of their covalent radii plus 0.1 Å, and hollows of different stacking aren't told apart. Wavenumbers are with the slab held still, so by the reduced mass the stretch of a bond to one of its atoms is too low, by up to about half where that atom is much the lighter. The layer is held still too, so the stretch of a heavy atom's bond to one of its light atoms can be several times too low. The layer's copies are spectators, and whatever the equation names is added to them. Every structure has that same count, which stay whole on the slab but are arranged anew, and its energy is taken against the layer alone, as its own search arranged it, which needn't be the lowest way. What is added can squeeze the spectators into the rest of a small cell, which can cost more than on a wide face at this coverage. Only a metal atom that is added, bare or in a complex, may bond to spectators, and not if one of its ligands is their like. Any other bond to one counts as another species, and so as another step. Whether such a layer would form, or last at a process's temperature, isn't tested here.", "the_layer_alone_in_rev-vdW-DF2": {"copies_by_their_bonds": {"N to 1 Al (×2)": 1}}, "known_errors": ["Against 9 binding energies of H, O and small molecules on Ru, Rh and Ir, derived from measurements, the mean absolute error was 0.33 eV (29% of the mean size) in rev-vdW-DF2, 0.49 (43%) in r²SCAN+rVV10, 0.33 (29%) in optB88-vdW and 0.29 (25%) in RPBE. In rev-vdW-DF2, all of them were too strong. RPBE's error is mostly that of NH₃ and two alkanes, which it binds too weakly or not at all. In rev-vdW-DF2, 7 differences between them of over 0.2 eV (0.61 on average) were 25% off, and 100% had the right sign. So rev-vdW-DF2 missed our pass mark (0.2 eV and 25%, with differences under 50% off and 85% right in sign). Trends between faces are barely tested. No measured case had a halogen, a precursor or a large ligand, or was on Mo or a compound.", "In all 26 whole reactions that were checked against tabulated enthalpies (of metal halides, carbonyls and RuO₄), all four methods put the way from the gaseous precursor to the film too far uphill, by a mean 1.6 to 1.9 eV a molecule (47% to 57% of the mean size). Their spread doesn't show this error, and how it's shared among the steps is unknown.", "That check is of clean faces. Among spectators only two values were checked, water's binding among O on Ru and CO's barrier to burning among O on Rh (with 0.44 of a layer, against the measured 0.5), and the mean absolute error was 0.18 eV (20% of the mean size) in rev-vdW-DF2, 0.33 (37%) in r²SCAN+rVV10, 0.18 (21%) in optB88-vdW and 0.27 (30%) in RPBE. These are too few for a pass.", "A lower arrangement may exist. A fragment that is no step's reactant has seldom had such a start.", "Of 161 random states and tops on covered faces, a search twice as long from another seed found one lower by over 0.1 eV for 29 (18%), by 1.12 eV at most, and only a higher one for 25. It found one for 1 of the 2 that had none.", "In 14 random cases with no spin in the narrower cells, VASP's r²SCAN+rVV10 gave the saddles' heights over their two ends within 0.008 eV of this program's on average (1.0% of their mean size), and 0.04 eV at worst."], "search": "The learned potential PET-MAD relaxed 56 starts, and then 32 changes to the lowest. The starts brought the free molecule down onto the layer or into a hole in it, or took its poses from the clean face, so a lower form may lie behind a barrier. Another learned potential relaxed the lowest again. DFT relaxed 5 of the proposed structures.", "reaction": "Al(CH3)3(g) → Al(CH3)3*", "its_energy_eV": {"covered": {"rev-vdW-DF2": -0.97, "r²SCAN+rVV10": -1.11, "optB88-vdW": -1.03, "RPBE": 0.07, "range": "1.18 eV, 148% of their mean size (0.14 eV without RPBE)", "signs": "differ, but only by RPBE's"}, "clean": {"rev-vdW-DF2": -0.91, "r²SCAN+rVV10": -1.08, "optB88-vdW": -0.93, "RPBE": 0.05}}, "rise_from_the_clean_face_eV": {"rev-vdW-DF2": -0.06, "r²SCAN+rVV10": -0.03, "optB88-vdW": -0.09, "RPBE": 0.02, "range": "0.11 eV, of values near zero (0.06 eV without RPBE)", "signs": "too near zero to tell"}, "entrance": "PET-MAD pressed the molecule through the layer onto the slab and lifted it off in several ways, and DFT relaxed only the highest point of the lowest one or two, with the height of its centre held and springs that keep its bonds from stretching far, which can raise it. A point whose layer then moved by over 0.8 Å is passed over, so the easiest way in may be lower. It lay 6.5 Å from the slab, and at -0.13 eV against the free molecule in rev-vdW-DF2. So no clear barrier over the gas was seen, but the potential may hide one further in. The layer moved by up to 0.5 Å in that relaxation, so a point further in may lie higher.", "in_rev-vdW-DF2": {"bonded": "Al to 2 Al and 2 Ni; C to 1 Al", "bonded_on_the_clean_face": "Al to 2 Al and 2 Ni; C to 1 Al", "bonds_to_the_slab_Å": {"Al1–Ni(s)": [2.61, 2.84], "Al1–Al(s)": [2.72, 3.15], "C2–Al(s)": [2.21]}, "own_bonds_Å": {"Al1–C2": 2.21, "Al1–C6": 2.0, "Al1–C10": 2.0}, "bader_charge_e": -0.22, "bader_charges_e": {"Al1": 2.07, "C2": -0.85, "C6": -0.69, "C10": -0.66}, "work_function_eV": {"the_layer_alone": 3.99, "with_it": 4.07}, "wavenumbers_cm-1": "35 81 83 110 130 143 154 161 178 198 199 259 378 542 553 570 594 611 666 670 704 1151 1160 1190 1358 1383 1389 1391 1396 1410 2880 2895 2895 2949 2965 2970 2998 3002 3003", "to_the_nearest_spectators_Å": ["H9–H(l) 2.43"], "structure_Å": "Al1 0.00 0.00 1.97; C2 1.44 -1.65 2.28; H3 1.40 -1.07 3.23; H4 2.52 -1.81 2.15; H5 0.97 -2.62 2.47; C6 0.79 1.57 2.92; H7 0.90 1.30 3.99; H8 0.11 2.44 2.87; H9 1.77 1.90 2.56; C10 -1.55 -0.74 2.98; H11 -1.25 -0.84 4.05; H12 -1.90 -1.72 2.63; H13 -2.41 -0.06 2.94; Al(s) -1.13 1.95 -0.23; Al(s) 1.30 -1.46 0.08; Ni(s) 1.19 1.05 -0.38; Ni(s) -1.02 -0.51 -0.37; H(l) 4.04 1.06 2.65"}, "notes": ["Some of the clean face's values are from a cell of another width."], "run_times": ["a search for a fragment's layers with the learned potential PET-MAD (274 atoms): 4,321 s on 16 vCPUs (AMD EPYC).", "anneals by molecular dynamics, and relaxations with a learned potential, and not DFT (139 atoms): 133 s on one shared H100.", "relaxations with a learned potential, and not DFT, 2 runs (139 to 152 atoms): 2 s each on one shared H100.", "rev-vdW-DF2 relaxation of a slab in our DFT code, 10 runs (139 to 152 atoms): 253 to 1,654 s each on 16 vCPUs (AMD EPYC, Intel Xeon).", "rev-vdW-DF2 single point on a slab in our DFT code, with a search for lower electronic states, 5 runs (139 to 152 atoms): 57 to 1,019 s each on 16 vCPUs (AMD EPYC).", "a search for a fragment's poses with the learned potential PET-MAD (125 atoms): 1,481 s on 16 vCPUs (Intel Xeon).", "a search for a fragment's poses among spectators with the learned potential PET-MAD (152 atoms): 1,567 s on 16 vCPUs (AMD EPYC).", "r²SCAN+rVV10 single point on a slab in our DFT code, with a search for lower electronic states, 4 runs (139 to 152 atoms): 253 to 597 s each on 16 vCPUs (AMD EPYC).", "optB88-vdW single point on a slab in our DFT code, with a search for lower electronic states, 4 runs (139 to 152 atoms): 114 to 220 s each on 16 vCPUs (AMD EPYC, Intel Xeon).", "RPBE single point on a slab in our DFT code, with a search for lower electronic states, 4 runs (139 to 152 atoms): 61 to 240 s each on 16 vCPUs (AMD EPYC, Intel Xeon).", "a run of our DFT code that needed more memory, 2 runs (139 to 152 atoms): 1,011 to 1,883 s each on 16 vCPUs (Intel Xeon).", "rev-vdW-DF2 single point on a slab in our DFT code, with a search for lower electronic states, 2 runs (139 to 152 atoms): 746 to 1,587 s each on 32 vCPUs (Intel Xeon).", "rev-vdW-DF2 force constants of an adsorbate by finite differences in our DFT code, 3 runs (152 atoms): 1,978 to 2,698 s each on 16 vCPUs (Intel Xeon).", "rev-vdW-DF2 relaxation with a molecule's height held in our DFT code, with the learned potential PET-MAD choosing the steps, 2 runs (152 atoms): 162 to 697 s each on 16 vCPUs (AMD EPYC, Intel Xeon)."]}